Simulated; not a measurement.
{"formula": "Na4LiCl5", "space_group": "C2/m", "property": "refractive index and optical absorption", "method": {"name": "r²SCAN by independent particles, moved to HSE06's gap, without excitons, local fields, phonons or spin–orbit coupling", "program": "dft", "known_error": "In our tests on 54 crystals with direct gaps over 1.2 eV, it missed the refractive index measured below the gap by 3% on average, while Abbe numbers were about a quarter too high, and absorption near the edge was often only half the measured."}, "notes": ["The onsets rest on HSE06's gap, which is too narrow in such halides, and leave out excitons, which lower a real edge and so take back part of that error. In our tests on five, that gap lay from 1.5 eV under the measured edge of absorption to 0.3 above it.", "The remaining notes are on the crystal's structure and ground state.", "The gap of a halide in r²SCAN is typically 25 to 35% too narrow, by our tests."], "structure": {"cell": {"a": 12.95, "b": 3.893, "c": 9.571, "beta": 119.52}, "sites": [["Na", "4i", 0.1981, 0, 0.8042], ["Na", "4i", 0.3978, 0, 0.6003], ["Li", "2a", 0, 0, 0], ["Cl", "2c", 0, 0, 0.5], ["Cl", "4i", 0.1961, 0, 0.2902], ["Cl", "4i", 0.4069, 0, 0.0935]], "relaxed_in": "r²SCAN", "starting_structure": "a calculated one from the Alexandria database"}, "values": {"refractive_index_at_long_wavelengths": 1.6, "electronic_permittivity": 2.58, "refractive_index_at_589_nm": 1.62, "birefringence_at_long_wavelengths": 0.0, "birefringence_at_589_nm": 0.0, "abbe_number": 49, "onset_of_direct_absorption_at_1_per_μm_eV": 6.7, "onset_above_band_gap_eV": 0.01, "onset_of_direct_absorption_at_10_per_μm_eV": 7.31, "direct_absorption_at_589_nm_per_μm": 0, "efficiency_of_an_ideal_solar_cell_0.5_μm_thick_by_direct_absorption_percent": 0.0}, "ground_state": {"method": "r²SCAN", "program": "dft", "energy_above_hull_meV_per_atom": 11, "magnetic_order": "none"}, "notes_on_the_results": {"notes": ["Every transition is moved up by 0.57 eV, which makes the least direct gap 6.69 eV, as in HSE06. That is also its band gap.", "The transition across r²SCAN's least direct gap, at Γ, is allowed: its Kane energy 2|p|²/m is 9.48 eV, as a mean over polarisations. That is summed over the 3 transitions within about 0.03 eV of the lowest.", "Up to 14 eV, the mean ε₂, smoothed by 0.1 eV, has peaks of 6.0 at 10.1 eV and 5.7 at 11.9 eV."]}, "run_times": {"this_property": ["HSE06 single point with band energies (10 atoms, 30 k-points, bands at 4 k-points): 10 s on 16 vCPUs (Intel Xeon).", "r²SCAN single point with independent-particle optics (10 atoms, 108 k-points, 81 bands, k·p interpolation between the k-points): 70 s on 4 vCPUs (Intel Xeon).", "r²SCAN single point with independent-particle optics (10 atoms, 108 k-points, 1 k-point for the optics, 27 empty bands): 13 s on 4 vCPUs (Intel Xeon).", "Together these used 8.2 vCPU-minutes."]}}